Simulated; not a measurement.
{"formula": "CuCd2V2O8", "space_group": "P-1", "property": "band gap", "method": {"name": "HSE06, without phonons or spin–orbit coupling", "program": "dft", "known_error": "In our tests on nine magnetic oxides of copper, HSE06's gap was always wider than the measured one, by 1.4 eV on average."}, "notes": ["Whether the gap is direct is judged in the zone of the magnetic cell, which is twice as large as the crystal's primitive cell and folds its bands.", "Excitations within a partly filled d shell can absorb light far below this gap.", "The remaining notes are on the crystal's structure and ground state.", "r²SCAN can choose the wrong magnetic order, or give one to a crystal that really has none."], "values": {"band_gap_eV": 3.59, "gap_type": "indirect", "least_direct_gap_eV": 3.65, "sizes_of_the_largest_moments_within_atomic_spheres_μB": {"Cu": 0.73}}, "structure": {"cell": {"a": 5.331, "b": 5.352, "c": 6.692, "alpha": 70.63, "beta": 78.86, "gamma": 71.22}, "sites": [["Cu", "1a", 0, 0, 0], ["Cd", "2i", 0.235, 0.5244, 0.6661], ["V", "2i", 0.3857, 0.1459, 0.2225], ["O", "2i", 0.1929, 0.3656, 0.3598], ["O", "2i", 0.2237, 0.2153, 0.9993], ["O", "2i", 0.2984, 0.8008, 0.8407], ["O", "2i", 0.3924, 0.8178, 0.3733]], "relaxed_in": "r²SCAN", "starting_structure": "a calculated one from the Open Quantum Materials Database"}, "ground_state": {"method": "r²SCAN", "program": "dft", "energy_above_hull_meV_per_atom": 18, "band_gap_eV": 1.55, "magnetic_order": "antiferromagnetic"}, "run_times": {"this_property": ["HSE06 single point with band energies (26 atoms, 24 k-points, bands at 6 k-points, spin-polarised): 67 s on 16 vCPUs (Intel Xeon)."]}}